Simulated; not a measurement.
{"formula": "Ba2PaP3", "space_group": "C2/m", "property": "effective masses", "method": {"name": "r²SCAN+rVV10 without spin–orbit coupling or phonons, as the bare bands' conductivity masses, averaged over each edge's carriers at 300 K", "program": "The DFT code and BoltzTraP2 26.3.1", "known_error": "We have no test on f bands, whose masses depend strongly on the functional."}, "notes": ["A carrier's mass is the harmonic mean over directions.", "The distance to the next band is the least at one k-point, among the states within 0.1 eV of the edge.", "In reality an actinide's 5f bands are much changed by spin–orbit coupling and by correlation, which are left out, so the figures for any edge that is made of them are only a rough guide.", "Coordinates of k are in the reciprocal axes of the conventional cell.", "The remaining notes are on the crystal's structure and ground state.", "Few compounds of Pa have been made, so a missing competing phase is likelier than usual."], "caution": "The crystal's structure or ground state is in some doubt; see the notes after the results.", "values": {"electron_mass_mₑ": 0.63, "electron_masses_by_direction_mₑ": {"at 5° from [101]": 0.45, "along b": 0.55, "at 3° from [10−1]": 1.3}, "electron_density_of_states_mass_mₑ": 0.74, "effective_density_of_conduction_states_at_300_K_per_cm3": 1.6e+19, "conduction_bottom_at": "zone-boundary point k = (0, 1, 0)", "distance_to_the_next_conduction_band_eV": 0.33, "hole_mass_mₑ": 1.1, "hole_masses_by_direction_mₑ": {"at 7° from [10−1]": 0.54, "along b": 2.3, "at 5° from [101]": 3.0}, "hole_density_of_states_mass_mₑ": 1.6, "effective_density_of_valence_states_at_300_K_per_cm3": 4.9e+19, "valence_top_at": "Γ", "distance_to_the_next_valence_band_eV": 0.16}, "structure": {"cell": {"a": 7.512, "b": 12.985, "c": 7.726, "beta": 108.99}, "sites": [["Ba", "2a", 0, 0, 0], ["Ba", "2d", 0, 0.5, 0.5], ["Ba", "4g", 0, 0.3403, 0], ["Pa", "4h", 0, 0.1676, 0.5], ["P", "4i", 0.1965, 0, 0.7049], ["P", "8j", 0.2435, 0.1862, 0.2914]], "relaxed_in": "r²SCAN+rVV10", "starting_structure": "a calculated one from the Alexandria database"}, "ground_state": {"method": "r²SCAN+rVV10", "program": "dft", "energy_above_hull_meV_per_atom": 0, "magnetic_order": "none"}, "notes_on_the_results": {"notes": ["The remaining notes are on the crystal's structure and ground state.", "At its size, the gap in r²SCAN+rVV10 is typically 20 to 40% too narrow, by our tests, and can be under half the real one."]}, "run_times": {"this_property": ["r²SCAN+rVV10 single point with band energies, 6 runs (12 atoms, 4×4×4 k-mesh): from 4 s (bands at 17 k-points) to 21 s (bands at 320 k-points) on 16 vCPUs, summing to 82 s.", "BoltzTraP2, band interpolation and Boltzmann transport (12 atoms, 8 bands, 582 irreducible k-points): 31 s on 4 vCPUs (Intel Xeon).", "Together these used 24 vCPU-minutes."]}}